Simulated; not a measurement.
{"formula": "TiFeIrAl", "space_group": "F-43m", "property": "band gap under pressure", "method": {"name": "r²SCAN, from cells of slightly less and more volume with the shape and atoms relaxed, at 0 K", "program": "dft", "known_error": "In our tests of r²SCAN on nine mostly stiff crystals without moments, the gap's dE/d ln V was on average 1.0 eV from the measured one and its dE/dP 7 meV per GPa, though a soft crystal's error per GPa can be many times that."}, "notes": ["The slopes leave out spin–orbit coupling, which can change them.", "The remaining notes are on the crystal's structure and ground state.", "In an intermetallic compound, boride, carbide or silicide of a transition metal, the gap in r²SCAN can be too wide as well as too narrow."], "caution": "Some of these results are doubtful; see the notes after them.", "structure": {"cell": {"a": 5.946}, "sites": [["Ti", "4a", 0, 0, 0], ["Fe", "4c", 0.25, 0.25, 0.25], ["Ir", "4d", 0.75, 0.75, 0.75], ["Al", "4b", 0.5, 0.5, 0.5]], "relaxed_in": "r²SCAN", "starting_structure": "a calculated one from the Open Quantum Materials Database"}, "values": {"gap_slope_with_pressure_meV_per_GPa": 3.9, "gap_slope_with_log_volume_eV": -0.91, "least_direct_gap_slope_with_log_volume_eV": -1.03, "hydrostatic_bulk_modulus_GPa": 230}, "ground_state": {"method": "r²SCAN", "program": "dft", "energy_above_hull_meV_per_atom": 0, "band_gap_eV": 0.6, "band_gap_with_spin_orbit_eV": 0.58, "magnetic_order": "none"}, "notes_on_the_results": {"notes": ["With 2% less and more volume (steps of 0.02 in ln V), and the shape and atoms relaxed, the pressure changes by +4.81 and −4.41 GPa, which is a bulk modulus of 230 GPa.", "The r²SCAN gap changes by +18 meV when squeezed and by −18 meV when stretched, so dE/d ln V is −0.91 eV and dE/dP is 3.9 meV per GPa.", "The least direct gap changes by +21 meV when squeezed and by −21 meV when stretched, so its dE/d ln V is −1.03 eV and its dE/dP is 4.5 meV per GPa.", "A slope of under 1 eV in the volume is within the method's error, so even its sign is unsure."]}, "run_times": {"this_property": ["r²SCAN relaxation in a fixed cell, 3 runs (4 atoms, 9×9×9 k-mesh, 1 step): 7 to 8 s each on 4 vCPUs (AMD EPYC), summing to 22 s.", "r²SCAN single point with band energies, 3 runs (4 atoms, 432 k-points, bands at 33 k-points): 5 to 6 s each on 4 vCPUs (AMD EPYC), summing to 16 s.", "Together these used 2.5 vCPU-minutes."]}}